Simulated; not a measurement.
{"step": "CH2CHCH* → CHCHCH* + H*", "face": "δ-Ni₂Si(100)", "about": "Part of a network of reactions for the thermal atomic layer deposition of Ni2Si on itself. The slab was cut from the crystal at rev-vdW-DF2's lattice (a = 5.016, b = 3.715, c = 7.040 Å), and is 6.9 Å thick, with its lowest 44% of atoms held and Ni outermost. In rev-vdW-DF2 it had the lowest surface energy, by only 1 to 3%, of 57 endings of 9 low-index faces that aren't polar, each in its smallest cell, at chemical potentials midway between those of the film's equilibria with its two neighbouring solids. In rev-vdW-DF2's tests of this slab with Cl, CO and an adatom, a finer k-mesh than the energies' moved an energy of adsorption by up to 0.007 eV (0.5%), a wider cell (where the site was the same) by 0.009 eV (0.7%), and more held layers by 0.07 eV (5.0%), where the percentages are of those energies' mean size. The film is taken to be this form of the crystal, though it may grow in another, or be amorphous.", "method": "Plane-wave PAW DFT in our DFT code. rev-vdW-DF2 made the structures and vibrations, from starts that learned potentials proposed, and r²SCAN+rVV10, optB88-vdW and RPBE are single points on those structures. optB88-vdW is close kin to rev-vdW-DF2, so their agreement shows little, and RPBE has no dispersion, so it binds large fragments too weakly. A star marks what is adsorbed. Each fragment is alone in its cell on a clean face, where a film that grows is crowded and rough. Energies are electronic, with no zero-point energy unless they say so. The slab is Ni48Si24, with its lowest 32 atoms held, in a cell of 1.05 nm² by 22.5 Å, with a dipole correction. Its k-mesh is 2×2 shifted for structures and 3×3 for energies, which are extrapolated from a Gaussian smearing of 0.2 eV. Each energy had a search for lower electronic states. rev-vdW-DF2's also tested for a magnet, and the other methods have spin only where it found one. Wavenumbers are with the slab held still, so by the reduced mass the stretch of a bond to one of its atoms is too low, by up to about half where that atom is much the lighter. Reactants and products are each at their lowest found, and apart, from runs that aren't among those timed here. Atoms count as bonded within 1.22 times the sum of their covalent radii plus 0.1 Å, and hollows of different stacking aren't told apart.", "search": "The learned potential PET-MAD began 18 scans and 40 guesses with the bonds half made, and refined the lowest, which it also tried at 24 other places. Another learned potential climbed from 32 copies of the lowest tops. DFT tried 2 of the lowest paths, and a lower one may exist. Moves between sites and conformers are taken to be faster than the step. One calculator jumped between all these structures, which is the likely cause of any warning on its trajectory's energy.", "known_errors": ["Against 15 barriers of small molecules on Ru, Rh, Ir and NiAl, derived from measurements (three are those of functionals that match molecular beams, one of them RPBE), the mean absolute error was 0.41 eV (46% of the mean size) in rev-vdW-DF2, 0.50 (55%) in r²SCAN+rVV10, 0.35 (39%) in optB88-vdW and 0.16 (18%) in RPBE. On average rev-vdW-DF2 put the 7 from the gas 0.56 eV (77%) too low, the 5 splittings on the surface 0.29 eV (31%) too low and the 3 recombinations 0.28 eV (22%) too high. In rev-vdW-DF2, 29 differences between them of over 0.2 eV (0.87 on average) were 58% off, and 86% had the right sign. So rev-vdW-DF2 missed our pass mark (0.2 eV and 25%, with differences under 50% off and 85% right in sign). RPBE met it. Trends between faces are barely tested. No measured case had a halogen, a precursor or a large ligand, or was on Mo or a silicide.", "A random 162 steps were searched again on PET-MAD alone, about three times as hard and from another seed. In rev-vdW-DF2 its top was over 0.1 eV lower (about 14% of a typical barrier) in 24, and that much higher in 11. Only 10 of the lower ones were converged saddles that lead to the products, and those were at most 0.5 eV lower.", "As a test of the program alone, VASP made r²SCAN+rVV10 single points on the same structures for 1099 steps of smaller fragments without spin. Its barriers differed from our DFT code's by a mean 0.004 eV (0.6% of their mean size), and by at most 0.03."], "outcome": "The top is a saddle that was converged on DFT's forces, with a negative curvature along its mode. DFT relaxations from its two sides gave the structures before and after it. Those could stop at 0.05 eV/Å, so either may be a shelf and no true minimum.", "top_above_the_reactants_eV": {"rev-vdW-DF2": 0.55, "r²SCAN+rVV10": 0.56, "optB88-vdW": 0.6, "RPBE": 0.66, "range": "0.11 eV, 19% of their mean size (0.05 eV without RPBE)"}, "reaction_energy_eV": {"rev-vdW-DF2": 0.05, "r²SCAN+rVV10": -0.02, "optB88-vdW": 0.14, "RPBE": 0.14, "range": "0.16 eV, of values near zero (0.16 eV without RPBE)", "signs": "too near zero to tell"}, "rates": {"about": "By transition-state theory, at kT/h over the highest in free energy of the top and the two sides, with no tunnelling, diffusion or count of equivalent paths. Where two fragments meet, a constant is per site, and is to be multiplied by both coverages. The adsorbate's atoms vibrate harmonically on a rigid slab, with imaginary modes and those under 50 cm⁻¹ raised to that, which understates the entropy of what is loosely bound.", "°C": [200, 300, 400], "forward": {"rev-vdW-DF2_zero_point_change_to_the_top_eV": -0.15, "rev-vdW-DF2_prefactor_over_the_top_at_300_°C_per_s": "5.0e+12", "log10_rate_constant_per_s": {"rev-vdW-DF2": [8.5, 9.2, 9.8], "r²SCAN+rVV10": [8.3, 9.1, 9.7], "optB88-vdW": [7.9, 8.8, 9.5], "RPBE": [7.2, 8.3, 9.0], "range": [1.3, 0.9, 0.8], "range_without_RPBE": [0.6, 0.4, 0.3]}}, "backward": {"rev-vdW-DF2_zero_point_change_to_the_top_eV": -0.01, "rev-vdW-DF2_prefactor_over_the_top_at_300_°C_per_s": "7.9e+12", "log10_rate_constant_per_s": {"rev-vdW-DF2": [7.6, 8.6, 9.3], "r²SCAN+rVV10": [6.8, 7.9, 8.7], "optB88-vdW": [8.1, 9.0, 9.6], "RPBE": [7.4, 8.4, 9.1], "range": [1.3, 1.1, 0.9], "range_without_RPBE": [1.3, 1.1, 0.9]}}}, "in_rev-vdW-DF2": {"apart": {"CH2CHCH*": "C to 1 Ni and 1 Si; C to 1 Ni (×2)", "CHCHCH*": "C to 1 Ni and 1 Si; C to 1 Ni; C to 2 Ni and 1 Si", "H*": "H to 2 Ni"}, "along_the_path": {"before": {"eV_against_the_top_on_the_structures_mesh": -0.32, "parting_C5–H7_Å": 1.18, "bonded": "C to 1 Ni and 1 Si (×2); H to 1 Ni"}, "top": {"eV_against_the_top_on_the_structures_mesh": 0.0, "parting_C5–H7_Å": 1.71, "bonded": "C to 1 Ni and 1 Si (×2); H to 1 Ni"}, "after": {"eV_against_the_top_on_the_structures_mesh": -0.49, "parting_C5–H7_Å": 3.17, "bonded": "C to 1 Ni and 1 Si (×2); H to 2 Ni"}}, "at_the_top": {"bonds_to_the_slab_Å": {"C1–Si(s)": [1.97], "C1–Ni(s)": [2.0], "C5–Ni(s)": [2.0], "C5–Si(s)": [2.01], "H7–Ni(s)": [1.48]}, "own_bonds_Å": {"C1–H2": 1.1, "C1–C3": 1.4, "C3–H4": 1.1, "C3–C5": 1.44, "C5–H6": 1.1}, "bader_charge_e": -1.23, "bader_charges_e": {"C1": -0.7, "H2": 0.04, "C3": 0.01, "H4": 0.03, "C5": -0.61, "H6": 0.04, "H7": -0.05}, "work_function_eV": {"clean": 4.95, "with_it": 4.59}, "d_band_centre_of_the_bonded_atoms_when_clean_eV": -1.33, "largest_move_of_a_slab_atom_Å": 0.2, "wavenumbers_cm-1": "673i 200 227 288 303 394 433 477 670 754 882 965 1001 1154 1224 1269 1390 1933 2966 2986 3006", "structure_Å": "C1 0.00 0.00 1.18; H2 0.42 -0.76 1.85; C3 -1.05 0.74 1.74; H4 -1.35 0.42 2.75; C5 -1.82 1.83 1.23; H6 -2.60 2.17 1.92; H7 -0.81 3.19 1.49; Si(s) -0.14 -0.78 -0.63; Ni(s) 1.42 0.85 0.05; Si(s) -2.64 1.61 -0.59; Ni(s) -1.10 3.29 0.05"}}, "run_times": ["a search for a fragment's poses with the learned potential PET-MAD (79 atoms): 329 s on 16 vCPUs (AMD EPYC).", "a search for a step's saddles with the learned potential PET-MAD (79 atoms): 462 s on 16 vCPUs (AMD EPYC).", "rev-vdW-DF2 search for a saddle and its ends in our DFT code, with the learned potential PET-MAD choosing the steps (79 atoms): 458 s on 16 vCPUs (AMD EPYC).", "rev-vdW-DF2 relaxation of a slab in our DFT code (72 atoms): 23 s on 16 vCPUs (AMD EPYC).", "rev-vdW-DF2 single point on a slab in our DFT code, with a search for lower electronic states, 3 runs (72 to 79 atoms): 21 to 200 s each on 16 vCPUs (AMD EPYC).", "r²SCAN+rVV10 single point on a slab in our DFT code, with a search for lower electronic states, 2 runs (72 to 79 atoms): 89 to 93 s each on 16 vCPUs (AMD EPYC).", "optB88-vdW single point on a slab in our DFT code, with a search for lower electronic states, 2 runs (72 to 79 atoms): 32 to 54 s each on 16 vCPUs (AMD EPYC).", "RPBE single point on a slab in our DFT code, with a search for lower electronic states, 2 runs (72 to 79 atoms): 26 to 36 s each on 16 vCPUs (AMD EPYC).", "searches for saddles and their ends with a learned potential, and not DFT (79 atoms): 15 s on one shared H100.", "rev-vdW-DF2 force constants of an adsorbate by finite differences in our DFT code, 2 runs (79 atoms): 270 to 426 s each on 16 vCPUs (AMD EPYC)."]}